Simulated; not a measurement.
{"material": "amorphous SiO₂/largely crystalline HfO₂ with an oxide layer of 75% Mg and 25% Ge", "family": "dipole layers between amorphous silica and largely crystalline hafnia", "design": {"dopant": "Ge", "codopant": "Mg", "share": 75}, "added_cations_1e14_per_cm2": {"Ge": 1.81, "Mg": 5.44}, "method": "Learned potentials made this structure. NEP89 quenched the two films, and PET-MAD relaxed them, and then, with every mass set to 25 u, melted the middle of the stack at 5000 K, held it at 3200 K for 4.5 ps, cooled it to 1400 K in 9 ps and then to 100 K, and relaxed it. r²SCAN at 500 eV (PAW, Γ point, dipole correction) then relaxed it for up to 12 steps, towards 0.12 eV/Å. Atoms tagged 0 stayed where the potentials put them, and those tagged 2 moved as one body. The undoped stacks' and crystalline oxides' values were calculated beforehand in the DFT code, with the same PAW files. A threshold shift is the vacuum step of a blank, which is the same stack with a layer of HfO₂, less this stack's.", "check_against_measurements": "This method missed its check: for six elements, differences between mean shifts were 0.32 V off, where 0.25 was allowed and predicting no change gives 0.44. That supports a large change's direction, and not its size. The other quantities are unchecked. No measured shift was compared for Ge.", "limits": "There is no silicon channel, gate metal or fixed charge, and the layer was put at the interface by hand. The potentials have no explicit long-range electrostatics. PET-MAD's energies favour large dipoles more than r²SCAN's do, so it probably exaggerates differences between layers. The slab's free faces can set its gap. The melt's height is fixed by an assumed volume for each oxide, which the added thickness mostly repeats.", "note": "This is one small glass. Its step scatters from glass to glass by 0.6 to 1.2 V, depending on the layer, so only the mean of many is a prediction. A state's shares are as the DFT code divides it among the atoms, and another division would give other shares.", "zero_of_the_shifts": "The blank only adds HfO₂ to HfO₂, which should shift nothing, yet its vacuum step lies 0.26 ± 0.05 V from that of the stack with no layer, for an unknown cause. So the zero of these shifts is unsure by about that much, and those from the blank were mostly more negative than the measured ones.", "threshold_shift_of_all_cells_V": {"mean": -0.305, "standard_error": 0.086, "cells": 127, "mean_from_the_stack_with_no_layer": -0.042}, "r2SCAN": {"vacuum_step_hafnia_less_silica_eV": 0.232, "slab_gap_eV": 3.672, "highest_filled_state_shares": {"Si": 0.0, "O": 0.95, "Hf": 0.04, "Ge": 0.0, "Mg": 0.01}, "lowest_empty_state_shares": {"Si": 0.23, "O": 0.7, "Hf": 0.01, "Ge": 0.02, "Mg": 0.04}, "threshold_shift_V": -2.149, "largest_force_left_eV_per_angstrom": 0.088, "dopants": {"Ge": {"effective_coordination_number": 3.88, "oxygen_bond_angstrom": 1.754, "share_of_its_oxygens_on_Si": 0.12, "share_of_its_oxygens_on_Hf": 0.75}, "Mg": {"effective_coordination_number": 4.39, "oxygen_bond_angstrom": 2.044, "share_of_its_oxygens_on_Si": 0.46, "share_of_its_oxygens_on_Hf": 0.58}}, "Si_O_Si_bridges": 45, "oxygens_on_one_Si": 6, "O_O_bonds": 0}, "structure_from_the_learned_potentials": {"cell_angstrom": [10.5, 10.5, 28.0], "elements": "Si Si O O Si O Si O O O O O Si O O O Si O O O O Si O O Si O O O O O Si O O O O O O Si O O Si O O O Si O O O O O O Si O Si O O O Si O Si Si O Si Si Si Si Si O Si O Si O O O O Hf O Hf O O Hf O O Hf Hf Hf O Hf Hf O Hf O O O O O O O O Hf Hf O O O Hf Hf O Hf O O O O O Hf O O Hf Hf O O O Hf O O O O O Hf O O O Hf Hf O O O O Hf Hf Hf O O O O O O O O O Ge O Ge Mg Mg Mg O O Mg O O Mg Mg", "tags": "111011001010100101001111001110011000111011100111001000000111101000000110222122221111121121111222212122212212221121122211112111211122212211212121111111111111111111", "positions_angstrom": [[0.588, 7.922, 10.588], [10.278, 5.039, 10.89], [9.681, 7.811, 9.718], [8.092, 8.083, 7.574], [0.212, 2.876, 8.878], [8.455, 8.23, 13.069], [3.524, 4.917, 7.599], [3.116, 3.634, 6.655], [1.834, 8.748, 9.87], [4.098, 6.416, 5.108], [4.093, 3.149, 11.175], [0.769, 2.7, 5.678], [10.043, 8.074, 13.407], [2.774, 8.664, 6.078], [2.64, 6.227, 7.24], [7.472, 1.434, 9.642], [5.498, 5.743, 5.74], [0.264, 4.38, 9.495], [1.29, 6.825, 5.152], [4.812, 10.078, 5.672], [4.502, 8.621, 10.023], [4.799, 3.58, 9.758], [0.737, 6.329, 11.014], [3.323, 0.443, 10.603], [6.309, 0.128, 5.866], [5.06, 5.32, 7.246], [5.872, 8.403, 12.251], [4.211, 6.426, 11.487], [3.618, 4.493, 9.14], [6.863, 2.955, 7.309], [2.055, 2.389, 6.635], [5.122, 2.222, 8.944], [3.464, 9.754, 13.644], [10.346, 6.828, 7.493], [1.585, 2.335, 8.193], [8.13, 5.674, 8.587], [0.114, 1.34, 12.82], [7.212, 1.204, 11.23], [5.657, 1.245, 11.664], [6.619, 6.899, 5.684], [9.963, 2.242, 11.706], [10.309, 1.922, 10.14], [6.555, 6.919, 10.282], [3.594, 10.123, 8.107], [2.75, 7.057, 5.847], [8.587, 5.257, 11.05], [6.234, 4.321, 10.027], [7.752, 10.27, 11.707], [6.418, 1.572, 5.107], [9.166, 7.465, 5.252], [8.275, 2.316, 11.877], [3.431, 10.082, 6.5], [10.021, 4.987, 5.741], [7.791, 7.989, 5.966], [2.642, 0.963, 6.137], [6.151, 4.342, 5.132], [6.517, 0.387, 7.451], [5.205, 7.538, 11.018], [0.385, 8.665, 12.037], [3.276, 9.599, 9.64], [4.029, 1.519, 11.635], [9.66, 3.036, 7.662], [7.306, 5.536, 9.993], [9.029, 7.041, 8.413], [10.364, 6.546, 5.882], [6.956, 3.012, 5.676], [6.589, 1.735, 8.336], [8.534, 3.008, 5.28], [9.867, 3.431, 6.087], [10.354, 3.837, 12.0], [7.213, 9.168, 12.774], [7.341, 9.453, 5.413], [6.034, 7.357, 22.887], [8.426, 9.106, 20.88], [3.226, 0.356, 22.835], [4.936, 7.819, 17.258], [5.705, 2.107, 21.076], [9.843, 0.353, 21.365], [6.034, 0.357, 22.888], [3.177, 9.107, 20.878], [0.107, 10.301, 16.178], [9.962, 1.871, 16.548], [9.243, 5.006, 16.924], [3.201, 2.279, 18.519], [8.112, 3.36, 16.432], [7.178, 9.106, 22.465], [3.441, 9.034, 17.659], [6.547, 1.783, 18.83], [4.592, 7.356, 21.361], [3.944, 4.676, 14.426], [2.046, 8.844, 18.914], [10.381, 3.965, 19.288], [4.638, 7.208, 19.24], [5.705, 5.606, 21.075], [3.176, 2.108, 20.878], [0.784, 0.353, 22.891], [3.176, 5.61, 20.878], [4.602, 0.971, 19.032], [8.474, 3.857, 22.839], [0.081, 5.742, 18.264], [1.93, 5.604, 22.466], [6.034, 3.858, 22.889], [0.455, 9.105, 21.078], [1.57, 0.854, 15.093], [7.179, 5.606, 22.466], [1.929, 2.104, 22.465], [6.508, 4.444, 15.979], [7.179, 2.105, 22.466], [0.784, 3.854, 22.893], [3.225, 3.856, 22.834], [6.768, 8.503, 17.533], [1.836, 6.902, 18.979], [8.426, 2.107, 20.881], [2.596, 4.631, 16.035], [0.089, 9.226, 14.436], [3.226, 7.357, 22.837], [9.842, 7.354, 21.366], [4.593, 3.857, 21.361], [1.256, 3.963, 14.824], [6.719, 1.749, 16.833], [3.424, 2.616, 16.492], [3.505, 5.558, 18.861], [0.454, 5.604, 21.079], [8.234, 2.892, 18.42], [1.545, 1.242, 18.426], [9.573, 7.375, 19.093], [0.454, 2.105, 21.08], [3.658, 1.277, 14.965], [4.562, 3.808, 19.235], [2.181, 4.19, 18.094], [0.786, 7.354, 22.89], [1.931, 9.103, 22.464], [9.842, 3.854, 21.366], [7.142, 0.052, 19.109], [8.475, 7.357, 22.84], [8.475, 0.355, 22.838], [4.809, 10.337, 15.811], [8.449, 9.122, 18.582], [4.594, 0.358, 21.362], [10.172, 2.082, 18.584], [5.704, 9.107, 21.075], [0.652, 9.122, 17.581], [8.426, 5.608, 20.88], [4.992, 7.631, 15.2], [5.304, 2.266, 14.412], [4.03, 5.961, 16.99], [6.244, 4.528, 13.076], [3.109, 1.599, 12.933], [9.71, 0.264, 19.272], [4.857, 9.143, 14.442], [8.722, 9.924, 16.678], [5.568, 3.973, 14.624], [1.523, 10.409, 13.271], [6.823, 10.374, 16.224], [8.139, 4.17, 12.915], [1.121, 5.979, 16.526], [6.593, 9.788, 14.15], [10.291, 5.279, 15.173], [10.227, 6.554, 13.75], [8.982, 3.563, 14.562], [4.32, 4.877, 12.501], [0.221, 2.412, 14.624]]}, "structure_after_r2SCAN": {"cell_angstrom": [10.5, 10.5, 28.0], "elements": "Si Si O O Si O Si O O O O O Si O O O Si O O O O Si O O Si O O O O O Si O O O O O O Si O O Si O O O Si O O O O O O Si O Si O O O Si O Si Si O Si Si Si Si Si O Si O Si O O O O Hf O Hf O O Hf O O Hf Hf Hf O Hf Hf O Hf O O O O O O O O Hf Hf O O O Hf Hf O Hf O O O O O Hf O O Hf Hf O O O Hf O O O O O Hf O O O Hf Hf O O O O Hf Hf Hf O O O O O O O O O Ge O Ge Mg Mg Mg O O Mg O O Mg Mg", "tags": "111011001010100101001111001110011000111011100111001000000111101000000110222122221111121121111222212122212212221121122211112111211122212211212121111111111111111111", "positions_angstrom": [[0.622, 7.868, 10.574], [10.298, 4.981, 10.897], [9.7, 7.793, 9.716], [8.092, 8.083, 7.574], [0.208, 2.846, 8.881], [8.54, 8.116, 12.988], [3.524, 4.917, 7.599], [3.116, 3.634, 6.655], [1.858, 8.703, 9.844], [4.098, 6.416, 5.108], [4.12, 3.086, 11.176], [0.769, 2.7, 5.678], [10.112, 7.938, 13.399], [2.774, 8.664, 6.078], [2.64, 6.227, 7.24], [7.486, 1.423, 9.628], [5.498, 5.743, 5.74], [0.274, 4.342, 9.492], [1.29, 6.825, 5.152], [4.812, 10.078, 5.672], [4.518, 8.554, 9.997], [4.804, 3.549, 9.763], [0.759, 6.272, 10.974], [3.366, 0.384, 10.59], [6.309, 0.128, 5.866], [5.06, 5.32, 7.246], [5.935, 8.328, 12.216], [4.263, 6.352, 11.484], [3.63, 4.47, 9.134], [6.863, 2.955, 7.309], [2.055, 2.389, 6.635], [5.114, 2.203, 8.919], [3.583, 9.606, 13.641], [10.346, 6.828, 7.493], [1.585, 2.335, 8.193], [8.13, 5.674, 8.587], [0.215, 1.232, 12.774], [7.262, 1.131, 11.219], [5.706, 1.181, 11.627], [6.619, 6.899, 5.684], [10.02, 2.156, 11.708], [10.33, 1.866, 10.123], [6.574, 6.872, 10.25], [3.594, 10.123, 8.107], [2.75, 7.057, 5.847], [8.615, 5.199, 11.037], [6.252, 4.276, 10.014], [7.787, 10.18, 11.663], [6.418, 1.572, 5.107], [9.166, 7.465, 5.252], [8.338, 2.213, 11.884], [3.431, 10.082, 6.5], [10.021, 4.987, 5.741], [7.791, 7.989, 5.966], [2.642, 0.963, 6.137], [6.151, 4.342, 5.132], [6.517, 0.387, 7.451], [5.234, 7.481, 11.001], [0.464, 8.563, 12.043], [3.302, 9.551, 9.632], [4.082, 1.45, 11.63], [9.66, 3.036, 7.662], [7.328, 5.488, 9.998], [9.029, 7.041, 8.413], [10.364, 6.546, 5.882], [6.956, 3.012, 5.676], [6.589, 1.735, 8.336], [8.534, 3.008, 5.28], [9.867, 3.431, 6.087], [10.386, 3.763, 11.988], [7.29, 9.063, 12.742], [7.341, 9.453, 5.413], [6.233, 7.094, 22.874], [8.625, 8.843, 20.866], [3.425, 0.093, 22.821], [5.118, 7.547, 17.253], [5.904, 1.844, 21.062], [10.042, 0.09, 21.352], [6.232, 0.094, 22.874], [3.376, 8.845, 20.864], [0.266, 10.1, 16.215], [10.084, 1.659, 16.548], [9.42, 4.766, 16.929], [3.364, 2.036, 18.512], [8.264, 3.145, 16.435], [7.376, 8.843, 22.451], [3.627, 8.75, 17.661], [6.712, 1.567, 18.839], [4.791, 7.094, 21.347], [4.075, 4.504, 14.436], [2.217, 8.581, 18.909], [10.559, 3.708, 19.282], [4.853, 6.933, 19.221], [5.904, 5.343, 21.062], [3.375, 1.845, 20.864], [0.983, 0.09, 22.877], [3.375, 5.347, 20.865], [4.76, 0.728, 18.99], [8.673, 3.595, 22.826], [0.269, 5.493, 18.272], [2.128, 5.341, 22.452], [6.232, 3.595, 22.875], [0.653, 8.842, 21.064], [1.69, 0.674, 15.08], [7.378, 5.343, 22.452], [2.128, 1.842, 22.452], [6.666, 4.242, 15.953], [7.377, 1.843, 22.452], [0.983, 3.592, 22.88], [3.423, 3.594, 22.82], [6.933, 8.28, 17.516], [2.021, 6.648, 18.987], [8.625, 1.845, 20.867], [2.728, 4.418, 16.042], [0.169, 9.067, 14.434], [3.425, 7.094, 22.823], [10.04, 7.091, 21.352], [4.792, 3.595, 21.348], [1.391, 3.77, 14.802], [6.876, 1.539, 16.83], [3.571, 2.412, 16.484], [3.694, 5.305, 18.855], [0.653, 5.342, 21.065], [8.388, 2.672, 18.423], [1.694, 1.024, 18.354], [9.766, 7.129, 19.08], [0.652, 1.842, 21.067], [3.781, 1.109, 14.949], [4.744, 3.548, 19.218], [2.331, 3.981, 18.094], [0.984, 7.092, 22.877], [2.129, 8.84, 22.451], [10.04, 3.591, 21.353], [7.321, -0.166, 19.093], [8.674, 7.094, 22.826], [8.674, 0.092, 22.824], [4.924, 10.187, 15.826], [8.622, 8.886, 18.594], [4.792, 0.095, 21.349], [10.308, 1.844, 18.591], [5.903, 8.844, 21.061], [0.847, 8.866, 17.551], [8.625, 5.346, 20.867], [5.129, 7.465, 15.17], [5.419, 2.096, 14.364], [4.207, 5.7, 16.968], [6.352, 4.405, 13.069], [3.178, 1.47, 12.934], [9.907, -0.004, 19.254], [4.968, 9.001, 14.468], [8.892, 9.706, 16.696], [5.697, 3.792, 14.61], [1.618, 10.269, 13.271], [6.969, 10.148, 16.284], [8.246, 4.071, 12.962], [1.282, 5.78, 16.518], [6.706, 9.64, 14.145], [10.439, 5.105, 15.167], [10.279, 6.404, 13.726], [9.112, 3.362, 14.55], [4.44, 4.83, 12.545], [0.342, 2.221, 14.641]]}, "run_times": ["melt and quench of 2 cells with the learned potential PET-MAD, 64 runs (162 atoms): 1,965 to 5,062 s each on 4 vCPUs (AMD EPYC, Intel Xeon).", "r²SCAN relaxation, 128 runs (162 atoms): 95 to 1,274 s each on 16 vCPUs (AMD EPYC, Intel Xeon).", "HSE06 single point, 3 runs (162 atoms): 422 to 584 s each on 16 vCPUs (AMD EPYC)."]}